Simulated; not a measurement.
{"material": "amorphous B₀.₉P₀.₁O₁.₆ on Ge₇Sn", "family": "amorphous insulators on silicon, germanium and other cubic channels", "design": {"channel": "Ge7Sn", "host": "B", "guest": "P", "share": 0.1, "nitrogen": 0}, "what": "one cell of amorphous B₀.₉P₀.₁O₁.₆", "formula": "B45O80P5", "method": "Quenched from the melt with the learned potential PET-MAD, which also gave the vibrations, and relaxed with its cell in r²SCAN (our DFT code). The gap with vibrations is from one snapshot, so its difference from the gap at rest is noisy. A gap is at Γ. It passes over one filled level for every 20 anions, and up to as many empty ones that are spread over fewer than ten atoms. The optical permittivity is from r²SCAN in VASP.", "check_against_measurements": {"summary": "This method failed its check, against internal photoemission from one group on 12 channels and photoemission from seven groups on silicon. Between channels, a change in the insulator's conduction edge over the channel's valence edge was 0.68 eV off (root mean square), where 0.5 was allowed and predicting no change gives 0.70. A change of insulator was 0.69 eV off for electrons, against 0.64, and 0.87 for holes, against 0.92. Without silica, both were about twice as far off as predicting no change. Against internal photoemission, the conduction edges of insulators other than silica lay 0.5 eV too low on silicon, on average, and 0.5 eV too high on germanium. Barriers for holes were 0.7 eV too high on average, and Al₂O₃'s and HfO₂'s on silicon 0.9 to 2.3 eV too high. Nine of the alloy channels weren't compared, SiGe among them. The channel's gap, which the barrier for electrons subtracts, is unchecked, as are the density, the permittivity and the bonds.", "properties": {}}, "caveats": ["By our own rule, a cell is partly crystallised if its cations' strongest Bragg peak is over half a perfect crystal's. Glassy ones have 0.15 to 0.4 of it, and some lie between.", "The hybrid's gaps of these glasses can miss those of real films by about 2 eV either way. Silica's is 9.9 eV against a measured 8.9 (Afanas'ev and Stesmans, 2000)."], "quench_ps": 13.8, "partly_crystallised": false, "density_g_cm3": 1.526, "optical_permittivity_zz": 1.857, "gap_ev": {"r2scan": 6.375, "hse06": 7.375, "dielectric_dependent_pbe0": 10.985, "dielectric_dependent_pbe0_with_vibrations": 10.601}, "cations": {"B": {"anions_around": 3.022, "median_bond_angstrom": 1.368}, "P": {"anions_around": 4.0, "median_bond_angstrom": 1.564}}, "largest_force_left_ev_angstrom": 0.127, "structure_from_learned_potential": {"lattice_angstrom": [[12.679, 0.0, 0.0], [0.0, 12.679, 0.0], [0.0, 0.0, 12.679]], "sites_fractional": [["O", 0.4323, 0.5357, 0.0638], ["O", 0.9358, 0.3049, 0.914], ["O", 0.6317, 0.3604, 0.0947], ["B", 0.2005, 0.7497, 0.3828], ["B", 0.4962, 0.5964, 0.0018], ["B", 0.5272, 0.6749, 0.2182], ["O", 0.1315, 0.9367, 0.8163], ["O", 0.894, 0.8206, 0.0119], ["P", 0.3187, 0.8996, 0.5799], ["O", 0.73, 0.0108, 0.1059], ["O", 0.1974, 0.0437, 0.9537], ["B", 0.172, 0.4259, 0.8081], ["O", 0.6985, 0.6835, 0.4947], ["O", 0.7415, 0.4932, 0.9939], ["P", 0.914, 0.2631, 0.7988], ["O", 0.6164, 0.867, 0.1356], ["O", 0.1994, 0.467, 0.4398], ["O", 0.0437, 0.9859, 0.3453], ["B", 0.7354, 0.1113, 0.1414], ["O", 0.487, 0.9484, 0.8323], ["O", 0.0548, 0.1664, 0.3969], ["O", 0.3032, 0.7806, 0.3714], ["B", 0.559, 0.202, 0.7004], ["O", 0.0005, 0.6194, 0.6947], ["O", 0.6116, 0.3346, 0.518], ["P", 0.0102, 0.8109, 0.9721], ["O", 0.3589, 0.902, 0.1692], ["B", 0.3738, 0.1701, 0.7516], ["O", 0.6756, 0.612, 0.6636], ["O", 0.4493, 0.6376, 0.9123], ["B", 0.4248, 0.8349, 0.2198], ["O", 0.4761, 0.4528, 0.4655], ["B", 0.2413, 0.5654, 0.4319], ["B", 0.5358, 0.9087, 0.9204], ["P", 0.7177, 0.3778, 0.0084], ["B", 0.8972, 0.6132, 0.6885], ["O", 0.2197, 0.1759, 0.319], ["B", 0.1922, 0.3894, 0.9943], ["B", 0.3047, 0.978, 0.2267], ["O", 0.6449, 0.2524, 0.7366], ["B", 0.9283, 0.1541, 0.1622], ["B", 0.3912, 0.8343, 0.3995], ["B", 0.647, 0.95, 0.0737], ["O", 0.3368, 0.2907, 0.1199], ["B", 0.3237, 0.1593, 0.3003], ["O", 0.5526, 0.1745, 0.5947], ["O", 0.003, 0.8018, 0.8465], ["O", 0.9559, 0.2012, 0.0668], ["B", 0.217, 0.3791, 0.5], ["O", 0.1826, 0.6458, 0.6778], ["O", 0.5975, 0.9725, 0.9809], ["O", 0.0978, 0.8145, 0.6838], ["O", 0.5251, 0.804, 0.9433], ["B", 0.5743, 0.2333, 0.5085], ["O", 0.1788, 0.2843, 0.4692], ["B", 0.6123, 0.2711, 0.1595], ["B", 0.4633, 0.7388, 0.8823], ["B", 0.179, 0.751, 0.6554], ["B", 0.3051, 0.3924, 0.1406], ["B", 0.2776, 0.3225, 0.6801], ["B", 0.1, 0.5818, 0.706], ["B", 0.9038, 0.2749, 0.0125], ["O", 0.6559, 0.5062, 0.4677], ["O", 0.0727, 0.7282, 0.0211], ["O", 0.4605, 0.8594, 0.3217], ["B", 0.7437, 0.6571, 0.5868], ["O", 0.8367, 0.5539, 0.7608], ["O", 0.2666, 0.7885, 0.6029], ["O", 0.6713, 0.4382, 0.7546], ["O", 0.8473, 0.6655, 0.6083], ["O", 0.7772, 0.6768, 0.9873], ["B", 0.5048, 0.233, 0.3272], ["O", 0.2494, 0.9829, 0.5417], ["O", 0.5016, 0.5717, 0.2365], ["O", 0.2237, 0.4379, 0.0861], ["O", 0.4802, 0.1688, 0.7669], ["B", 0.7037, 0.3288, 0.7878], ["B", 0.4332, 0.5198, 0.1709], ["O", 0.0558, 0.9278, 0.9882], ["O", 0.8701, 0.145, 0.8271], ["O", 0.208, 0.2826, 0.9839], ["O", 0.4104, 0.8686, 0.5012], ["O", 0.3979, 0.2293, 0.333], ["B", 0.1264, 0.9204, 0.3251], ["O", 0.4146, 0.7789, 0.7933], ["O", 0.8176, 0.325, 0.0583], ["B", 0.281, 0.1018, 0.9159], ["O", 0.175, 0.6477, 0.4073], ["B", 0.0351, 0.0903, 0.3224], ["O", 0.3552, 0.0714, 0.2451], ["O", 0.5214, 0.6358, 0.4509], ["B", 0.073, 0.8531, 0.7802], ["O", 0.6686, 0.607, 0.8563], ["O", 0.3631, 0.4498, 0.2117], ["O", 0.8886, 0.9716, 0.7296], ["B", 0.2933, 0.2397, 0.0349], ["O", 0.6881, 0.3207, 0.9072], ["B", 0.6239, 0.6097, 0.4657], ["O", 0.3381, 0.1519, 0.9947], ["O", 0.3456, 0.5873, 0.4448], ["B", 0.6946, 0.6031, 0.9719], ["O", 0.1165, 0.482, 0.7358], ["O", 0.0075, 0.1216, 0.2228], ["B", 0.4281, 0.8836, 0.7689], ["O", 0.3825, 0.9292, 0.6824], ["O", 0.1529, 0.4458, 0.9127], ["O", 0.8156, 0.3221, 0.7605], ["O", 0.6497, 0.1756, 0.1301], ["O", 0.7779, 0.7749, 0.1483], ["O", 0.2632, 0.3885, 0.5964], ["O", 0.4497, 0.7393, 0.1775], ["O", 0.5629, 0.1933, 0.4086], ["O", 0.2454, 0.3529, 0.7792], ["B", 0.1284, 0.9711, 0.9183], ["B", 0.8154, 0.7528, 0.0499], ["O", 0.8249, 0.1455, 0.1901], ["B", 0.6741, 0.7844, 0.1751], ["B", 0.4459, 0.5562, 0.451], ["O", 0.6274, 0.7097, 0.2372], ["B", 0.881, 0.0561, 0.7743], ["O", 0.0057, 0.2636, 0.7307], ["O", 0.3346, 0.2322, 0.6716], ["O", 0.306, 0.1116, 0.8131], ["B", 0.5809, 0.4293, 0.4815], ["O", 0.2071, 0.9564, 0.2631], ["O", 0.5514, 0.2864, 0.2443], ["P", 0.7134, 0.5496, 0.7622], ["O", 0.5989, 0.6117, 0.0291], ["B", 0.1526, 0.2118, 0.3966], ["O", 0.1217, 0.8203, 0.3652]]}, "structure_after_r2scan": {"lattice_angstrom": [[13.172, -0.867, 0.346], [-0.867, 12.561, 1.045], [0.346, 1.045, 12.79]], "sites_fractional": [["O", 0.4515, 0.5776, 0.0489], ["O", 0.9093, 0.3, 0.8837], ["O", 0.6703, 0.3361, 0.1252], ["B", 0.1778, 0.7806, 0.3765], ["B", 0.5359, 0.6014, 0.9795], ["B", 0.5034, 0.7015, 0.1966], ["O", 0.1766, 0.8578, 0.8626], ["O", 0.9161, 0.7851, 0.0504], ["P", 0.3288, 0.916, 0.5999], ["O", 0.7396, 0.0798, 0.0662], ["O", 0.2217, 0.9813, 0.9805], ["B", 0.1404, 0.4349, 0.8085], ["O", 0.6862, 0.6506, 0.471], ["O", 0.7715, 0.477, 0.9831], ["P", 0.8752, 0.2458, 0.7856], ["O", 0.6246, 0.9162, 0.1131], ["O", 0.196, 0.4907, 0.4117], ["O", 0.0471, 0.0098, 0.336], ["B", 0.7639, 0.1166, 0.1574], ["O", 0.5208, 0.9905, 0.8067], ["O", 0.078, 0.1923, 0.3702], ["O", 0.2616, 0.8364, 0.4132], ["B", 0.5237, 0.2195, 0.7393], ["O", 0.0079, 0.5885, 0.5996], ["O", 0.4707, 0.3177, 0.5392], ["P", 0.0152, 0.7338, 0.0278], ["O", 0.3387, 0.915, 0.1859], ["B", 0.3185, 0.1929, 0.754], ["O", 0.6955, 0.5925, 0.6526], ["O", 0.5236, 0.6634, 0.883], ["B", 0.405, 0.8521, 0.2335], ["O", 0.4004, 0.4753, 0.4778], ["B", 0.2305, 0.5975, 0.4057], ["B", 0.5753, 0.951, 0.8894], ["P", 0.7401, 0.3584, 0.022], ["B", 0.9066, 0.5814, 0.6177], ["O", 0.246, 0.1799, 0.3251], ["B", 0.1975, 0.3841, 0.9834], ["B", 0.2972, 0.9951, 0.2269], ["O", 0.5809, 0.2558, 0.8139], ["B", 0.9537, 0.1556, 0.1456], ["B", 0.3646, 0.8586, 0.4171], ["B", 0.6656, 0.0051, 0.0398], ["O", 0.3428, 0.2857, 0.0956], ["B", 0.3404, 0.1495, 0.3227], ["O", 0.5676, 0.2028, 0.6441], ["O", 0.021, 0.7339, 0.9031], ["O", 0.9661, 0.1995, 0.038], ["B", 0.2015, 0.3958, 0.4784], ["O", 0.1789, 0.6405, 0.6339], ["O", 0.6323, 0.022, 0.9401], ["O", 0.1101, 0.7492, 0.7396], ["O", 0.5729, 0.8407, 0.9175], ["B", 0.5374, 0.2419, 0.5481], ["O", 0.209, 0.3032, 0.4403], ["B", 0.6428, 0.245, 0.2056], ["B", 0.5236, 0.7704, 0.8575], ["B", 0.1909, 0.7329, 0.6763], ["B", 0.32, 0.3845, 0.1127], ["B", 0.2219, 0.3388, 0.6742], ["B", 0.0874, 0.5703, 0.6623], ["B", 0.9066, 0.2682, 0.9908], ["O", 0.5798, 0.4839, 0.4939], ["O", 0.0235, 0.6301, 0.0918], ["O", 0.4324, 0.8583, 0.3349], ["B", 0.7451, 0.6201, 0.5505], ["O", 0.8596, 0.5423, 0.7197], ["O", 0.2832, 0.7996, 0.6599], ["O", 0.6925, 0.4226, 0.7808], ["O", 0.8472, 0.6166, 0.5377], ["O", 0.792, 0.6622, 0.9911], ["B", 0.5173, 0.2139, 0.3702], ["O", 0.256, 0.9898, 0.5676], ["O", 0.4621, 0.594, 0.2294], ["O", 0.2464, 0.4334, 0.0587], ["O", 0.4206, 0.1995, 0.7609], ["B", 0.6796, 0.3026, 0.8267], ["B", 0.4302, 0.5345, 0.1545], ["O", 0.1008, 0.8307, 0.0395], ["O", 0.8723, 0.1173, 0.8322], ["O", 0.2105, 0.2796, 0.9759], ["O", 0.402, 0.8916, 0.5077], ["O", 0.4142, 0.1893, 0.382], ["B", 0.115, 0.9472, 0.3036], ["O", 0.4755, 0.8119, 0.7704], ["O", 0.84, 0.3104, 0.0549], ["B", 0.2648, 0.0815, 0.9315], ["O", 0.1654, 0.6715, 0.3789], ["B", 0.0544, 0.1193, 0.3036], ["O", 0.3623, 0.0712, 0.2651], ["O", 0.5089, 0.6456, 0.4371], ["B", 0.1033, 0.7829, 0.8348], ["O", 0.7289, 0.6055, 0.8374], ["O", 0.3735, 0.4356, 0.1833], ["O", 0.0036, 0.9896, 0.8691], ["B", 0.2894, 0.2346, 0.024], ["O", 0.6901, 0.2945, 0.9435], ["B", 0.5907, 0.5947, 0.4661], ["O", 0.3162, 0.1423, 0.9984], ["O", 0.3314, 0.6368, 0.4183], ["B", 0.7246, 0.5813, 0.9576], ["O", 0.0771, 0.4927, 0.7483], ["O", 0.0373, 0.1591, 0.2006], ["B", 0.4687, 0.9201, 0.7501], ["O", 0.4084, 0.962, 0.6749], ["O", 0.1403, 0.4408, 0.9144], ["O", 0.7607, 0.2538, 0.7783], ["O", 0.6925, 0.1578, 0.2136], ["O", 0.7503, 0.8185, 0.0622], ["O", 0.1933, 0.398, 0.585], ["O", 0.4393, 0.7773, 0.1818], ["O", 0.5725, 0.2096, 0.458], ["O", 0.2025, 0.3709, 0.7697], ["B", 0.1653, 0.8924, 0.9581], ["B", 0.8151, 0.7495, 0.0351], ["O", 0.8592, 0.1149, 0.1935], ["B", 0.6591, 0.8185, 0.1147], ["B", 0.4128, 0.585, 0.4426], ["O", 0.606, 0.7244, 0.1705], ["B", 0.9436, 0.0542, 0.8494], ["O", 0.9445, 0.2828, 0.6918], ["O", 0.2775, 0.256, 0.674], ["O", 0.256, 0.1189, 0.8276], ["B", 0.4835, 0.424, 0.5034], ["O", 0.1943, 0.9958, 0.2321], ["O", 0.5641, 0.2524, 0.2716], ["P", 0.7432, 0.5377, 0.7529], ["O", 0.6224, 0.5605, 0.003], ["B", 0.1788, 0.2271, 0.382], ["O", 0.1023, 0.8384, 0.3424]]}, "run_times": ["r²SCAN and HSE06 on the channel's crystal in our DFT code (8 atoms): 55 s on 16 vCPUs (Intel Xeon).", "melt, quench and vibrations of the glass with PET-MAD, 6 runs (130 atoms): 2,866 to 3,003 s each on 4 vCPUs (AMD EPYC).", "r²SCAN relaxation of the glass in our DFT code, with no result: 2,467 s on 16 vCPUs (Intel Xeon).", "r²SCAN relaxation of the glass in our DFT code, 5 runs (130 atoms): 525 to 730 s each on 16 vCPUs (AMD EPYC, Intel Xeon).", "levels of the glass in our DFT code, once with HSE06 and twice with dielectric-dependent PBE0, 5 runs (130 atoms): 299 to 601 s each on 16 vCPUs (AMD EPYC, Intel Xeon).", "melt and quench of the insulator on the channel with PET-MAD, 10 runs (265 atoms): 788 to 1,623 s each on 16 vCPUs (AMD EPYC, Intel Xeon).", "r²SCAN relaxation of the stack in our DFT code, 10 runs (265 atoms): 367 to 984 s each on 16 vCPUs (AMD EPYC, Intel Xeon)."]}